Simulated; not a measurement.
{"formula": "CdS", "space_group": "F-43m", "property": "a dopant's or impurity's charge states, levels and formation energy", "of": {"defect": "interstitial Fe"}, "series": ["Guests between the atoms in CdS (F-43m)", "Fe between the atoms in different crystals"], "results": {"r²SCAN": {"method": {"name": "r²SCAN supercell at one k-point, searched from several starting structures in PBEsol, corrected for its size, and set against HSE06's band edges, with the energies of the states that are stable or nearly so from a larger supercell of 128 atoms", "program": "VASP 6.6.1 for the supercells and the alignment of the band edges, and our DFT code for the host's permittivities, gap in HSE06 and competing phases, with our own scripts for the search, the relaxations and the size correction", "known_error": "As it's run here, against 10 measured levels of interstitials (all in Si or Ge), this method was 0.08 eV off on average, or 7% of the gap (18% at worst), where guessing mid-gap is 27% off. Any that it didn't find in the gap (2) count as at its edge. That passed our mark. The tests of the method as it's run here weren't blind: the calculation, and our rules for which values count, were refined after results on those cases had been seen, though nothing was fitted to them. Formation energies were checked only for 8 interstitial 3d metals in Si, and were 0.43 eV (16%) from measured ones on average, and mostly too low.", "formation_energies": "They are VASP's, all lowered by 0.08 eV, which is our DFT code's difference from it on single points at a charge of +2, each with its own elements. That is because VASP's PAW files here are lighter."}, "values": {"host_band_gap_in_HSE06_eV": 2.11, "stable_charges": [3, 2, 1, 0], "further_charges_may_be_stable": true, "transition_levels": [{"charges": "+3/+2", "above_valence_band_eV": 0.34, "below_conduction_band_eV": 1.77}, {"charges": "+2/+1", "above_valence_band_eV": 1.49, "below_conduction_band_eV": 0.61}, {"charges": "+1/0", "above_valence_band_eV": null, "below_conduction_band_eV": null}], "formation_energy_with_fermi_level_at_valence_band_top_eV": {"+3": -1.56, "+2": -1.22, "+1": 0.27, "0": null}, "formation_energy_with_fermi_level_in_mid_gap_eV": 0.89, "growth_for_these_energies": {"favours_the_defect": "most", "chemical_potentials_from_elements_at_0_K_eV": {"Fe": 0.0}, "in_equilibrium_with": ["elemental Fe"]}, "unpaired_electrons": {"+3": 5, "+2": 4, "+1": 3}, "capture_of_a_carrier": {"charge_before": 1, "captures": "hole", "zero_phonon_line_eV": 1.49, "relaxation_energy_eV": 0.84, "mean_phonon_energy_meV": null, "huang_rhys_factor": null, "classical_barrier_to_nonradiative_capture_eV": null, "emission_peak_if_radiative_eV": 0.65, "emission_width_at_300_K_eV": null}}, "bader_charges": {"method": "Bader's partition of r²SCAN's density in our DFT code, on VASP's structures and spins, in units of e. They are usually much smaller than formal charges.", "by_the_cell's_charge": {"+3": {"guest": 1.23, "nearest_neighbours": [{"element": "S", "count": 4, "mean_charge": -0.94, "in_the_perfect_crystal": -0.94}]}, "+2": {"guest": 1.03, "nearest_neighbours": [{"element": "S", "count": 4, "mean_charge": -0.99, "in_the_perfect_crystal": -0.94}]}, "+1": {"guest": 0.7, "nearest_neighbours": [{"element": "Cd", "count": 1, "mean_charge": 0.83, "in_the_perfect_crystal": 0.94}, {"element": "S", "count": 3, "mean_charge": -0.98, "in_the_perfect_crystal": -0.94}]}}}, "second_code": {"method": "Our DFT code repeated the stable states in r²SCAN as single points on VASP's structures and spins, with its own PAW files and its own energies of the elements. It then searched each for a lower electronic state, with the spin free and the atoms held. The structures, the band edges, any change in a larger supercell and any hydrogen-like estimate are taken from the first calculation, so those aren't checked.", "levels_above_valence_band": {"(+3/+2)": {"VASP_eV": 0.34, "dft_eV": 0.35, "difference_as_percent_of_the_gap": 0.7}, "(+2/+1)": {"VASP_eV": 1.49, "dft_eV": 1.54, "difference_as_percent_of_the_gap": 2.1}}, "formation_energy_from_the_elements_in_mid_gap": {"VASP_eV": 0.97, "dft_eV": 0.89, "difference_as_percent": -8.7}, "search_by_charge": {"+3": "It found no state more than 0.05 eV lower.", "+2": "It found no state more than 0.05 eV lower.", "+1": "It found no state more than 0.05 eV lower."}}}, "HSE06": {"method": {"name": "HSE06 supercell at one k-point, with the atoms relaxed from where r²SCAN left them after a search in PBEsol, and corrected for its size, with r²SCAN's changes of energy in a larger supercell of 128 atoms", "program": "Our DFT code, after the semilocal runs in VASP 6.6.1, with our own scripts for the search, the relaxations and the size correction", "known_error": "As it's run here, against 9 measured levels of interstitials (all in Si or Ge), this method was 0.13 eV off on average, or 12% of the gap (28% at worst), where guessing mid-gap is 26% off. Any that it didn't find in the gap (2) count as at its edge. That missed our pass mark, since it lacked over a fifth of the levels. It gave no value for 1 more. The tests of the method as it's run here weren't blind: the calculation, and our rules for which values count, were refined after results on those cases had been seen, though nothing was fitted to them."}, "values": {"host_band_gap_eV": 2.11, "stable_charges": [2, 1, 0], "further_charges_may_be_stable": true, "transition_levels": [{"charges": "+2/+1", "above_valence_band_eV": 1.79, "below_conduction_band_eV": 0.32}, {"charges": "+1/0", "above_valence_band_eV": null, "below_conduction_band_eV": null}], "capture_of_a_carrier": {"charge_before": 1, "captures": "hole", "zero_phonon_line_eV": 1.79, "relaxation_energy_eV": 1.0, "mean_phonon_energy_meV": null, "huang_rhys_factor": null, "classical_barrier_to_nonradiative_capture_eV": null, "emission_peak_if_radiative_eV": 0.79, "emission_width_at_300_K_eV": null}}}, "DD-RSH-CAM": {"method": {"name": "DD-RSH-CAM supercell at one k-point, with the atoms relaxed from where r²SCAN left them after a search in PBEsol, and corrected for its size, with r²SCAN's changes of energy in a larger supercell of 128 atoms", "program": "Our DFT code, after the semilocal runs in VASP 6.6.1, with our own scripts for the search, the relaxations and the size correction", "known_error": "As it's run here, against 9 measured levels of interstitials (all in Si or Ge), this method was 0.23 eV off on average, or 20% of the gap (54% at worst), and mostly too high, where guessing mid-gap is 26% off. Any that it didn't find in the gap (2) count as at its edge. That missed our pass mark, since it lacked over a fifth of the levels. It gave no value for 1 more. The tests of the method as it's run here weren't blind: the calculation, and our rules for which values count, were refined after results on those cases had been seen, though nothing was fitted to them."}, "values": {"host_band_gap_eV": 2.68, "stable_charges": null, "transition_levels": [{"charges": "+3/+2", "above_valence_band_eV": 0.23, "below_conduction_band_eV": 2.45}, {"charges": "+2/+1", "above_valence_band_eV": null, "below_conduction_band_eV": null}, {"charges": "+1/0", "above_valence_band_eV": null, "below_conduction_band_eV": null}], "capture_of_a_carrier": {"charge_before": 3, "captures": "electron", "zero_phonon_line_eV": 2.45, "relaxation_energy_eV": 0.54, "mean_phonon_energy_meV": 33, "huang_rhys_factor": 16.5, "classical_barrier_to_nonradiative_capture_eV": 1.7, "emission_peak_if_radiative_eV": 1.91, "emission_width_at_300_K_eV": 0.42}}}}, "agreement": "The functionals r²SCAN and HSE06 agree that this defect can turn positive (a donor level), but not on its charges: in r²SCAN it is stable at a charge of +3, +2, +1 and 0; in HSE06 at +2, +1 and 0. A level counts here however deep it is, and needn't dope the crystal. Further charges may be stable in each. The defect has no settled list of charges in DD-RSH-CAM. Of the levels that can be compared, (+2/+1) differs most: r²SCAN and HSE06 put it 71% and 85% of the way up their gaps, and differ by 14% of the gap. Levels that aren't settled in r²SCAN, HSE06 and DD-RSH-CAM are left out of this comparison, and may differ more. These results aren't independent: the hybrids start from r²SCAN's structures and spins, or from each other's, and try no other charge, and r²SCAN takes HSE06's band edges.", "formation_energy_from_the_elements_in_mid_gap": {"about": "The guest comes from its element at 0 K, and any atom that it replaces returns to its own, so no compound limits their chemical potentials. The Fermi level is in the middle of HSE06's gap, and each method has its own lowest charge there. The elements have r²SCAN's structures and magnetic orders in each method, but for weak moments and moves worth under 0.05 eV, and any change that r²SCAN found in a larger supercell is added in each. Unless it's noted otherwise, the r²SCAN and rev-vdW-DF2 values are VASP's, shifted by our DFT code's difference from it on single points in r²SCAN. The HSE06 value comes from the same code and supercells as its levels, with no dispersion forces. The rev-vdW-DF2 value comes from single points in VASP on r²SCAN's structures and spins, at each charge within 0.5 eV of the lowest in r²SCAN. HSE06's and rev-vdW-DF2's formation energies haven't been checked against measurements. HSE06's value rests on elemental Fe, and a hybrid is poorly suited to a magnetic metal.", "r²SCAN": {"program": "VASP, shifted towards our DFT code", "charge": 2, "energy_eV": 0.89}, "HSE06": {"program": "our DFT code", "charge": 2, "energy_eV": 0.05, "by_charge_with_fermi_level_at_valence_band_top_eV": {"+2": -2.06, "+1": -0.27}}, "rev-vdW-DF2": {"program": "VASP, shifted towards our DFT code", "charge": 2, "energy_eV": 1.49}, "agreement": {"on_the_sign": "too near zero to tell", "spread_eV": 1.44, "spread_as_percent_of_the_mean_size": 178}}, "explaining_quantities": {"about": "These are for the first supercell, and the charges that came out stable, except those whose energy is only an estimate. Each functional relaxes from the last one's structure, and stops once it's predicted to gain under 8 meV more (16 in r²SCAN, after its first step), so distances may be a few hundredths of an Å off its own minimum, or still the last one's. One k-point can split bonds that should be equal, by as much as 6% for a soft centre in a narrow gap, and so a splitting of that size doesn't show a real distortion. A guest's move off its site may be false too. Orbitals are Kohn–Sham ones at the supercell's one k-point, which misses the band edges, and count from that functional's own valence-band top with no correction for the cell's charge, so they aren't transition levels. The nearest atoms needn't all be bonded.", "host_band_edges_on_r²SCAN's_structure_with_the_mean_potentials_aligned": {"r²SCAN": {"valence_band_top_eV": 0.0, "conduction_band_bottom_eV": 1.53}, "HSE06": {"valence_band_top_eV": -0.39, "conduction_band_bottom_eV": 1.72}}, "host_static_permittivity_in_r²SCAN_principal_values": [9.1, 9.1, 9.1], "r²SCAN": {"moments_and_shares": "within VASP's atomic spheres", "by_charge": {"+3": {"nearest_atoms_Å": {"S": [2.32, 2.32, 2.32, 2.32]}, "largest_move_of_a_host_atom_Å": 0.27, "the_cell's_moment_μB": 5, "moment_on_the_guest_μB": 3.69, "highest_filled_orbital": {"eV": -0.16, "percent_on_the_guest": 1}, "lowest_empty_orbital": {"eV": 0.83, "percent_on_the_guest": 87}}, "+2": {"nearest_atoms_Å": {"S": [2.39, 2.4, 2.41, 2.42]}, "largest_move_of_a_host_atom_Å": 0.22, "the_cell's_moment_μB": 4, "moment_on_the_guest_μB": 3.38, "highest_filled_orbital": {"eV": 0.76, "percent_on_the_guest": 88}, "lowest_empty_orbital": {"eV": 1.57, "percent_on_the_guest": 91}}, "+1": {"nearest_atoms_Å": {"S": [2.25, 2.28, 2.56], "Cd": [2.61]}, "largest_move_of_a_host_atom_Å": 0.3, "the_cell's_moment_μB": 3, "moment_on_the_guest_μB": 2.88, "highest_filled_orbital": {"eV": 1.2, "percent_on_the_guest": 71}, "lowest_empty_orbital": {"eV": 2.34, "percent_on_the_guest": 3}}}}, "HSE06": {"moments_and_shares": "Hirshfeld's and Voronoi's, in our DFT code", "by_charge": {"+2": {"nearest_atoms_Å": {"S": [2.4, 2.41, 2.43, 2.43]}, "largest_move_of_a_host_atom_Å": 0.22, "the_cell's_moment_μB": 4, "moment_on_the_guest_μB": 3.54, "highest_filled_orbital": {"eV": -0.15, "percent_on_the_guest": 1}, "lowest_empty_orbital": {"eV": 2.84, "percent_on_the_guest": 11}}, "+1": {"nearest_atoms_Å": {"S": [2.28, 2.3, 2.67], "Cd": [2.61]}, "largest_move_of_a_host_atom_Å": 0.28, "the_cell's_moment_μB": 3, "moment_on_the_guest_μB": 2.93, "highest_filled_orbital": {"eV": 1.2, "percent_on_the_guest": 57}, "lowest_empty_orbital": {"eV": 2.95, "percent_on_the_guest": 2}}}}, "DD-RSH-CAM": {"moments_and_shares": "Hirshfeld's and Voronoi's, in our DFT code", "by_charge": {"+3": {"is_settled": false, "nearest_atoms_Å": {"S": [2.32, 2.33, 2.33, 2.33]}, "largest_move_of_a_host_atom_Å": 0.28, "the_cell's_moment_μB": 5, "moment_on_the_guest_μB": 4.23, "highest_filled_orbital": {"eV": -0.21, "percent_on_the_guest": 0}, "lowest_empty_orbital": {"eV": 3.05, "percent_on_the_guest": 49}}, "+2": {"is_settled": false, "nearest_atoms_Å": {"S": [2.43, 2.44, 2.45, 2.45]}, "largest_move_of_a_host_atom_Å": 0.23, "the_cell's_moment_μB": 4, "moment_on_the_guest_μB": 3.72, "highest_filled_orbital": {"eV": -0.18, "percent_on_the_guest": 0}, "lowest_empty_orbital": {"eV": 3.48, "percent_on_the_guest": 3}}}}}, "structure": {"host": {"relaxed_in": "r²SCAN", "relaxed_by": "our DFT code", "cell": {"a": 5.878}, "sites": [["Cd", "4a", 0, 0, 0], ["S", "4c", 0.25, 0.25, 0.25]], "starting_structure": "a measured one from the Crystallography Open Database"}, "defect_in_r²SCAN": {"supercell_vectors_Å": [[-8.816, 0.0, 8.816], [0.0, 8.816, 8.816], [-8.816, 8.816, 0.0]], "the_16_nearest_atoms_from_the_guest_by_charge_Å": {"+3": [["S", 1.34, 1.34, -1.34], ["S", 1.34, -1.34, 1.34], ["S", -1.34, -1.34, -1.34], ["S", -1.34, 1.34, 1.34], ["Cd", 0.0, 3.19, 0.0], ["Cd", 0.01, 0.02, -3.19], ["Cd", 0.0, -3.19, 0.0], ["Cd", -0.01, 0.02, 3.19], ["Cd", 3.19, 0.02, -0.02], ["Cd", -3.19, 0.02, 0.01], ["S", 1.51, 4.42, 1.5], ["S", -1.5, 4.43, -1.51], ["S", 1.51, 1.5, 4.43], ["S", -4.43, 1.5, -1.51], ["S", -4.43, -1.5, 1.51], ["S", -1.5, -1.5, 4.43]], "+2": [["S", 1.41, 1.36, -1.38], ["S", -1.41, 1.36, 1.39], ["S", -1.4, -1.41, -1.37], ["S", 1.39, -1.41, 1.39], ["Cd", 0.0, 3.11, 0.0], ["Cd", 0.0, -0.01, -3.12], ["Cd", -0.01, -0.01, 3.13], ["Cd", 3.15, -0.02, 0.0], ["Cd", 0.0, -3.15, 0.01], ["Cd", -3.16, -0.02, 0.01], ["S", -1.49, 4.4, -1.49], ["S", 1.49, 4.4, 1.5], ["S", -1.49, 1.46, -4.42], ["S", 1.49, 1.47, 4.43], ["S", -4.43, 1.48, -1.5], ["S", 4.43, 1.47, 1.51]], "+1": [["S", -1.69, -1.3, -0.74], ["S", 1.33, 1.7, -0.76], ["S", 1.16, -1.13, 1.98], ["Cd", -0.13, 0.21, -2.59], ["Cd", -0.2, -2.92, 0.64], ["Cd", 2.95, 0.23, 0.63], ["S", -1.69, 1.71, 2.18], ["Cd", -3.18, 0.25, 0.71], ["Cd", -0.22, 3.18, 0.69], ["Cd", -0.22, 0.25, 3.67], ["S", 1.34, -1.33, -3.86], ["S", -1.68, 1.7, -3.81], ["Cd", 2.76, -2.73, -2.3], ["S", 1.31, -4.24, -0.85], ["S", 4.26, -1.3, -0.86], ["Cd", -3.2, -2.71, -2.38]]}}}, "notes": {"on all the methods": ["Charges from +4 to 0 were calculated, in a supercell of 54 atoms whose images lie 12.5 Å apart. There, at one mean-value k-point, away from Γ, VASP relaxed 77 defect structures with PBEsol, and then, with r²SCAN, the best at each charge that the defect held. A relaxation stops, often at its first step in the second functional, once it is predicted to gain under 4 meV more in the first or 8 meV in the second (16 after its first step), and that gain is counted. One that runs out of steps may have up to 50 meV left. The size correction (after Kumagai and Oba) uses a static permittivity of 9.1. Of the structures in PBEsol, 36 began from random places, at charges of +3, +2 and +1. Where PBEsol left other forms near the best there, the lowest few were relaxed in r²SCAN too. Last, eight in PBEsol began from the best structure of a nearby charge. That stage found no clearly lower state that is counted. Since the first supercell's size can decide between close structures, two more of them, at a charge of +1, were relaxed in r²SCAN in a larger one too. No clearly lower state came of that.", "Only its likeliest places and some random ones were calculated, so a lower one may have been missed.", "A guest that takes a host atom's site, and leaves that atom between the others, can count as this defect too, but the search often misses such forms. The values aren't compared with those of the two as separate defects, which may cost less.", "Only the nearest neighbours are listed, so longer bonds may be left out.", "Every value leaves out spin–orbit coupling, which in r²SCAN narrows the host's gap by 0.02 eV (1%).", "The host was relaxed with its symmetry kept. On a coarser k-mesh that both codes took, VASP's gap with the supercell's PAW files differs from our DFT code's in HSE06 by −0.006 eV (−0.3%), and in DD-RSH-CAM by +0.008 eV (+0.3%).", "DD-RSH-CAM's share of exact exchange comes from the electronic permittivity in r²SCAN, and wasn't made self-consistent. Fitted to the screening in the random-phase approximation on r²SCAN's bands, its inverse range is 1.23 Å⁻¹.", "The search can still miss a lower structure. In 91 settled defects of a random sample, twelve further random starting structures at each charge that they held lowered the least energy at some Fermi level by over 0.1 eV in 11, in r²SCAN's first supercell. The median of those falls was 0.4 eV (17% of the gap), and the largest 1.9 eV. Counting unstable charges too, 27 of 424 states fell by over 0.1 eV. This record's values include no such further random structures.", "To scale any error here, 0.1 eV is 4.7% of this crystal's gap in HSE06. The tests and other runs of ours that the methods' notes cite mostly used earlier builds of the programs."], "on r²SCAN": ["Aligned by the mean electrostatic potential, HSE06's valence-band top lies 0.39 eV below r²SCAN's, and its conduction-band bottom 0.19 eV above r²SCAN's, whose gap is 1.53 eV with the supercell's settings. Unless it is said below, a deep level stays put while those edges move, so its depth changes by that edge's shift.", "With r²SCAN, VASP also relaxed the states that are stable or nearly so in a larger supercell, of 128 atoms whose images lie 16.6 Å apart, and corrected them likewise. That changed their energies by −0.12 eV at +3, −0.05 eV at +2 and −0.03 eV at +1. The results include those changes, while the structures and the relaxation that follows a capture are the first cell's. Any other charge takes the change of the nearest one that was repeated. Counting from the valence-band top, the first cell alone gave (+3/+2) at 0.27 eV; (+2/+1) at 1.47 eV; (+1/0) not settled.", "The level (+1/0) isn't given: a further electron may well be held like the one before it, but this method can't show how deeply. It isn't known whether the defect can turn negative.", "At a charge of +2, with four unpaired electrons and 92% of the atoms' spin on one Fe, it has 4 S at 2.41 Å. At a charge of +1, with three unpaired electrons and 96% of the atoms' spin on one Fe, it has 3 S at 2.25 to 2.56 Å and 1 Cd at 2.61 Å. At a charge of +3, with five unpaired electrons and 83% of the atoms' spin on one Fe, it has 4 S at 2.32 Å.", "At a charge of +1 the defect can capture a hole from the valence-band top, which frees 1.49 eV. The atoms then move, by 6.8 amu^½ Å in mass-weighted distance, and give 0.84 eV to phonons, so the emission peaks at 0.65 eV. Of that relaxation, 0.20 eV is the correction for the cell's size, mostly for the ions' polarisation beyond it. The motion and its forces are only those within the cell. Any error in HSE06's gap passes into these energies. So this capture's relaxation probably includes a step from one well to another, which one pair of parabolas doesn't describe, and no phonon energy, Huang–Rhys factor, barrier or width is given. This isn't the light of a transition within Fe's own d or f shells, which wasn't calculated. In our tests of an earlier version of this method in GaN, emission peaks were 0.15 to 0.9 eV too low, or 4 to 26% of its gap.", "Where Fe has a partly filled d or f shell, its levels are less sure, since r²SCAN misplaces such a shell.", "These further numbers aren't settled. By r²SCAN's own states, at +4, +3, +2, +1 and 0, (+1/0) lies 0.71 eV inside the conduction band. A carrier in a wide orbital is counted from its band edge there, and moves with it from r²SCAN to HSE06. The energy of so spread an electron depends on the cell. At its one k-point, the perfect crystal's lowest empty level lies 0.88 eV above the conduction-band bottom.", "These numbers aren't settled, and are only for information. With the Fermi level at the valence-band top, the formation energy came out at 2.35 eV or less at a charge of 0. A bound isn't a run's energy, but that of the next charge with a weakly bound carrier added.", "With the Fermi level at the valence-band top, the formation energy is 0.76 eV at a charge of +4. By these runs that charge is never stable, and in a larger cell the defect may not keep it.", "With the Fermi level less than 0.61 eV above the valence-band top its energy is below zero, so it would form until it had pushed the Fermi level back.", "The size correction reaches 1.8 eV in the first supercell, so the energy at a charge of +3 is less sure. The level (+3/+2) lies inside r²SCAN's own valence band, and would leave the gap if it moved with that edge to HSE06's.", "The chemical potentials rest on energies at 0 K in r²SCAN, by our DFT code, of the elements, the host and any competing phases, each relaxed within its symmetry and searched for lower magnetic states in small cells. Those phases were picked from lists of known and predicted crystals by earlier calculations and learned potentials' estimates, so one may have been missed. Unmeasured cells that seem to be only the host with a little of the guest weren't counted."], "on HSE06": ["Our DFT code then relaxed the perfect cell and five of the defect's structures in HSE06, on the same lattice. The perfect cell's atoms hardly moved. The valence-band top is the perfect cell's highest level, moved by HSE06's step from its k-point to the true top, and the gap of 2.1 eV is HSE06's by our DFT code.", "At each structure's end our DFT code searched for a lower electronic state, with the net spin free. The atoms were held in that search, so it can miss a state that is lower only once they have moved. At a charge of +4 it found a state 0.98 eV lower, with a net moment of 4.0 μB, which isn't counted, since a carrier is in a band or a wide orbital there, which gains too much by exchange with itself in so small a cell.", "With r²SCAN, VASP also relaxed the states that are stable or nearly so in a larger supercell, of 128 atoms whose images lie 16.6 Å apart, and corrected them likewise. That changed their energies by −0.12 eV at +3, −0.05 eV at +2 and −0.03 eV at +1. HSE06 wasn't run in that cell, and its energies at those charges are given the same changes. Any other charge takes the change of the nearest one that was repeated.", "As the Fermi level rises through the gap, the defect's charge goes from +2 to +1, then 0. (+2/+1) lies 1.79 eV above the valence-band top and 0.32 eV below the conduction-band bottom. (+1/0) isn't settled: at a charge of 0, a further electron may well be held like the one before it, but this method can't show by how much. It isn't known whether the defect can turn negative.", "Counting from the valence-band top, the study from r²SCAN's energies, in the same gap, has (+3/+2) at 0.34 eV; (+2/+1) at 1.49 eV; (+1/0) not settled.", "At a charge of +2, with four unpaired electrons and 89% of the atoms' spin on one Fe, it has 4 S at 2.40 to 2.43 Å. At a charge of +1, with three unpaired electrons and 93% of the atoms' spin on one Fe, it has 3 S at 2.28 to 2.67 Å and 1 Cd at 2.61 Å.", "In HSE06 some of the charge is in a band at a charge of 0, so that state is left out.", "The defect's own relaxation in HSE06 gained 0.02 eV at +4, 0.01 eV at +3, 0.01 eV at +2 and 0.03 eV at +1.", "At a charge of +1 the defect can capture a hole from the valence-band top, which frees 1.79 eV. The atoms then move, by 6.1 amu^½ Å in mass-weighted distance, and give 1.00 eV to phonons, so the emission peaks at 0.79 eV. Of that relaxation, 0.22 eV is the correction for the cell's size, mostly for the ions' polarisation beyond it. The motion and its forces are only those within the cell. Any error in HSE06's gap passes into these energies. So this capture's relaxation probably includes a step from one well to another, which one pair of parabolas doesn't describe, and no phonon energy, Huang–Rhys factor, barrier or width is given. This isn't the light of a transition within Fe's own d or f shells, which wasn't calculated. This hybrid's light, as it's calculated here, wasn't checked against measurement.", "Where Fe has a partly filled d or f shell, its levels are less sure, since its starting structures and spins come from semilocal functionals, and a hybrid too can misplace such a shell.", "These further numbers aren't settled. A state at a charge of 0 isn't counted, since some of the charge is in a band. If it is counted, then by HSE06's own states, at +4, +3, +2, +1 and 0, (+1/0) lies 0.65 eV inside the conduction band. The energy of so spread an electron depends on the cell. At its one k-point, the perfect crystal's lowest empty level lies 0.92 eV above the conduction-band bottom, and the electron gains up to 0.10 eV by exchange with itself."], "on DD-RSH-CAM": ["Our DFT code then relaxed the perfect cell and five of the defect's structures in DD-RSH-CAM, on the same lattice. The perfect cell's atoms hardly moved. The valence-band top is the perfect cell's highest level, moved by DD-RSH-CAM's step from its k-point to the true top, and the gap of 2.7 eV is DD-RSH-CAM's by our DFT code. DD-RSH-CAM's share of exact exchange falls from 100% at short range to 18% at long range, which is the inverse of the crystal's electronic permittivity, and is half way between at 0.4 Å.", "At each structure's end our DFT code searched for a lower electronic state, with the net spin free. The atoms were held in that search, so it can miss a state that is lower only once they have moved. At a charge of +4 it found a state 3.18 eV lower, with a net moment of 4.0 μB, which isn't counted, since a carrier is in a band or a wide orbital there, which gains too much by exchange with itself in so small a cell.", "With r²SCAN, VASP also relaxed the states that are stable or nearly so in a larger supercell, of 128 atoms whose images lie 16.6 Å apart, and corrected them likewise. That changed their energies by −0.12 eV at +3, −0.05 eV at +2 and −0.03 eV at +1. DD-RSH-CAM wasn't run in that cell, and its energies at those charges are given the same changes. Any other charge takes the change of the nearest one that was repeated.", "As the Fermi level rises through the gap, the defect's charge seems to go from +3 to +2, then +1, then 0. (+3/+2) lies 0.23 eV above the valence-band top and 2.45 eV below the conduction-band bottom. (+2/+1) isn't settled: at a charge of +1, a further electron may well be held like the one before it, but this method can't show by how much. (+1/0) isn't settled: at a charge of +1, a further electron may well be held like the one before it, but this method can't show by how much. It isn't known whether the defect can turn negative.", "Counting from the valence-band top, the study from r²SCAN's energies, in HSE06's gap of 2.1 eV, has (+3/+2) at 0.34 eV; (+2/+1) at 1.49 eV; (+1/0) not settled. That puts (+3/+2) 1.77 eV and (+2/+1) 0.61 eV below HSE06's conduction-band bottom.", "At a charge of +2, with four unpaired electrons and 93% of the atoms' spin on one Fe, it has 4 S at 2.43 to 2.45 Å. At a charge of +3, with five unpaired electrons and 85% of the atoms' spin on one Fe, it has 4 S at 2.33 Å.", "In DD-RSH-CAM some of the charge is in a band at a charge of 0, so that state is left out.", "The defect's own relaxation in DD-RSH-CAM gained 0.02 eV at +4, 0.01 eV at +3, 0.02 eV at +2 and 0.10 eV at +1.", "At a charge of +3 the defect can capture an electron from the conduction-band bottom, which frees 2.45 eV. The atoms then move, by 2.9 amu^½ Å in mass-weighted distance, and give 0.54 eV to phonons, so the emission peaks at 1.91 eV. Of that relaxation, 0.06 eV is the correction for the cell's size, mostly for the ions' polarisation beyond it. The motion and its forces are only those within the cell. By the forces that set off that motion, the phonons' mean energy is 33 meV, and so the Huang–Rhys factor is 16. That makes the band 0.31 eV wide at half its height in the cold, and 0.42 eV at 300 K. The two states' parabolas cross 1.7 eV up, which is the classical barrier to capture without light. Any error in DD-RSH-CAM's gap passes into these energies. Stiff modes rule the phonons' mean energy, so the Huang–Rhys factor is a lower bound. This isn't the light of a transition within Fe's own d or f shells, which wasn't calculated. This hybrid's light, as it's calculated here, wasn't checked against measurement.", "Where Fe has a partly filled d or f shell, its levels are less sure, since its starting structures and spins come from semilocal functionals, and a hybrid too can misplace such a shell. That near the valence-band top, and at so high a charge, (+3/+2) may not lie in the gap at all, given the error of the correction for the cell's size.", "These further numbers aren't settled. A state at a charge of 0 isn't counted, since some of the charge is in a band. If it is counted, then by DD-RSH-CAM's own states, at +4, +3, +2, +1 and 0, (+2/+1) lies 0.25 eV inside the conduction band, and (+1/0) lies 0.53 eV inside the conduction band. The energy of so spread an electron depends on the cell. At its one k-point, the perfect crystal's lowest empty level lies 0.96 eV above the conduction-band bottom, and the electron gains up to 0.29 eV by exchange with itself."]}, "run_times": ["HSE06 single point, with a search for lower states, in our DFT code, 2 runs (54 to 55 atoms): 375 to 826 s each on 8 vCPUs (Intel Xeon).", "HSE06 relaxation, with a search for lower states, in our DFT code, 6 runs (54 to 55 atoms): 107 to 2,156 s each on 8 vCPUs (AMD EPYC, Intel Xeon).", "HSE06 band edges of the host in our DFT code (2 atoms): 9 s on 16 vCPUs (AMD EPYC).", "DD-RSH-CAM single point, with a search for lower states, in our DFT code, 2 runs (54 to 55 atoms): 1,341 to 3,050 s each on 8 vCPUs (Intel Xeon).", "DD-RSH-CAM relaxation, with a search for lower states, in our DFT code, 6 runs (54 to 55 atoms): 647 to 35,508 s each on 8 vCPUs (AMD EPYC, Intel Xeon).", "DD-RSH-CAM band edges of the host in our DFT code (2 atoms): 36 s on 16 vCPUs (Intel Xeon).", "HSE06 single point of a reference in our DFT code (1 atoms): 43 s on 8 vCPUs (AMD EPYC).", "r²SCAN single point, with a search for lower states, in our DFT code, 4 runs (54 to 55 atoms): 131 to 660 s each on 8 vCPUs (Intel Xeon).", "r²SCAN single point of a reference in our DFT code (1 atoms): 4 s on 8 vCPUs (AMD EPYC)."]}